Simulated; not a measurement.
{"property": "capture of carriers at a defect's level", "host": "monoclinic HfO₂", "formula": "HfO2", "space_group": "P2_1/c", "defect": "N on a site of O next to Sn on a site of Hf", "symbol": "N_O–Sn_Hf", "level": "(+2/+1)", "lies_on": "site 2 of O's 2 kinds (3 Hf at a mean 2.08 Å in the crystal)", "method": "Every value is calculated by DFT, and not measured, in our plane-wave PAW DFT code. Each is under its method's name: the screened hybrid HSE06; DD-r²SCAN, which is r²SCAN with a share of 1/ε∞ = 0.22 of unscreened exact exchange; the middle-range hybrid HISS; or plain r²SCAN, whose gap is too narrow. The cell has 144 sites, on r²SCAN's lattice, with one mean-value k-point and smooth cutoffs centred on 510 eV (HSE06 and HISS) and 540 eV (DD-r²SCAN and r²SCAN). Each charge's start came from a search of many sites, shapes and spins in r²SCAN and HSE06, on an earlier build. HSE06 relaxed those starts. To find two states that a downhill path joins, one charge's structure is then given the other charge and relaxed. Each method relaxed both states at those spins, and followed each along the line through the minima, with closed shells kept unpolarised. Lower electronic states were searched for at both minima's structures, and not at the other points. The points take a looser SCF tolerance than the default, which moved a test's energy by under 0.2 meV. Where the carrier leaves its orbital on the defect, the difference of the two curves is extended as a straight line. Levels have Kumagai and Oba's correction (Phys. Rev. B 89, 195205), and count from that method's own band edges. The ions beyond the cell are added, as a second vibration that a point charge displaces, to the relaxation energies, Huang–Rhys factors, light, barriers and cross-sections. Cross-sections follow Alkauskas, Yan and Van de Walle (Phys. Rev. B 90, 075202), on each method's anharmonic curves. All take HSE06's electron–phonon coupling with the bands within 26 meV of the edge, uncorrected for the cell's charge, and a point charge's Sommerfeld factor at HSE06's harmonic mean mass. That analysis is by our own code. There is no spin–orbit coupling, dispersion term, vibrational entropy or narrowing of the gap by vibrations.", "lab_check": {"result": "This kind missed most of the marks that were set before it was compared with measurements. Only its levels passed. The figures are HSE06's, mostly for Si, Ge and GaN, and no gate oxide or silicon nitride was checked.", "levels": "Passed in HSE06 and DD-r²SCAN, and missed in the other two. 55 of 57 were found, and missed by 0.13 eV on average (10% of the gap), and by up to 0.67. DD-r²SCAN's missed by 0.13, HISS's by 0.18 and r²SCAN's by 0.28. Differences within a host missed by 0.14 eV, which is 90% of their mean size, though those over 0.2 eV had the right sign in 93% of pairs. The only three in oxides (Ga₂O₃ and ZnO) were all about 0.4 eV too shallow (34 to 71% of their depth). HSE06's gaps of GaN and AlN are 8% too narrow, and the other hybrids' 5 to 16% too wide. Oxides' gaps may be further off.", "relaxation_energies": "Missed. 20 were too large by 0.17 eV on average (53% of the measured mean), as an offset and not a factor, and the other hybrids' were larger still. In GaN about 0.07 eV of that comes from how the measured ones are defined. Changes within a host were good to 28%, and those over 0.1 eV had the right sign in 96% of pairs. Ten phonon energies were 37% too low, largely as they leave out the ions beyond the cell.", "light": "Missed. All 16 energies were too low, by 0.45 eV on average (17%; DD-r²SCAN's missed by 12% and HISS's by 11%) and by up to 1.3 in ZnO, though changes over 0.2 eV within a host all had the right sign. Ten widths in GaN were within 11% on average, but their order was unreliable.", "cross_sections": "Missed badly. 30 of 44 got a value. The 16 that release under three times their relaxation energy were off by a median factor of 10, and by up to 10⁵. The other 14 were off by a median factor of about 6,000, and by up to 10¹⁰ or more, nearly all too low, as were all 7 at attractive centres.", "barriers": "Missed. The cross-sections' own had a value for only 11, which missed by 0.02 eV on average, or as much as their size. Of the 16 classical barriers on the curves, 8 were under 0.1 eV, and the rest were 0.12 to 2.3 eV. So a high barrier or a small cross-section here doesn't show that the real capture is slow."}, "known_error": "A random sample, of 69 levels of 25 defects, was repeated in HSE06 in a cell about twice as large, at one k-point. In gaps over 2 eV the levels moved by 0.3% of the gap on average, the relaxation energies by 1.5% of their mean and the barriers by 5% of theirs. In narrower gaps those were 1.3%, 7% and 27%, the last mostly in a few cases. Cross-sections typically moved under twofold, but at worst by over 10⁵ (in Ge). By the later, fuller set of those repeats, about one in nine distances between the minima, and one in seven Huang–Rhys factors, moved by 10% or more. Searching 26 crossings in all coordinates changed their barriers by about 20% of their mean, and lowered 5 by over 0.1 eV. In a small cell, VASP's HSE06 repeated 172 sums of the two relaxation energies to 0.3% of their mean in the wider gaps, and to 0.5% in the narrower. In one more it ended in another electronic state, and was 55% higher. A barrier that rests on an extended curve is rough. Searching 61 defects again, with three times the random moves, found a lower state at 7 of their 183 stable charges (4%).", "definitions": "Q is the mass-weighted distance along the straight line from the higher charge's minimum (x = 0) to the lower's (x = 1). A charge's relaxation energy is its energy at the other's structure above its own minimum. Its phonon energy is from the cell's curvature along Q about that minimum, and its Huang–Rhys factor counts the phonons in its relaxation. A barrier on the curves is the least classical energy at which the two states meet, with the carrier at its band's edge. Tunnelling or a crossing off the line can make a real activation energy far lower, and a repulsive centre's field adds to it. Marcus's is (released − λ)²/4λ, for the mean relaxation energy λ, where the two are within twofold. A capture is inverted if it releases more than the final charge's relaxation energy. Light's energies are vertical ones, between the level and that band's edge. They're given where they lie in the gap and both charges keep the carrier on the defect, and don't show that it glows. A width is at half height, for a Gaussian. It takes one vibration along the line for all those in the cell, and so is narrower than they would give wherever soft and stiff ones both take part. A cross-section is for direct capture by many phonons alone, into one final structure, and is the coefficient over √(3kT/m), with the density-of-states mass. It leaves out capture through excited or hydrogen-like states, other vibrations, Auger capture and light, so a real one can be far larger. The carrier is taken to be in its band, though many oxides trap holes by themselves. A host's atom between the sites, with an empty site beside it, has sometimes just swung aside by about 1 Å, with its bonds whole. A small v is a vacancy.", "notes_with_values_in_HSE06_unless_they_name_another_method": ["In this host HSE06 traps a hole with no defect, about 0.11 eV from its band's edge. So a defect binds one only by as much as its level is deeper than that.", "Some of these results are doubtful; see the notes after them."], "band_gap_eV": {"HSE06": 5.72, "DD-r²SCAN": 6.58, "HISS": 6.58, "r²SCAN": 4.59}, "level_above_valence_band_eV": {"HSE06": 2.05, "DD-r²SCAN": 2.56, "HISS": 2.71, "r²SCAN": 1.26}, "distance_between_the_minima_u½Å": {"HSE06": 4.86, "DD-r²SCAN": 4.78, "HISS": 4.76, "r²SCAN": 4.78}, "longest_move_of_an_atom_Å": {"HSE06": 0.45, "DD-r²SCAN": 0.44, "HISS": 0.43, "r²SCAN": 0.45}, "part_of_each_relaxation_energy_from_ions_beyond_the_cell_eV": 0.28, "states": [{"charge": 2, "net_spin_μB": 1, "structure_in_HSE06": "One N lies 0.94 Å from a 3-fold site of O, with 1 O at 1.38 Å and 2 Hf at 2.14 to 2.24 Å. One Sn lies on a 7-fold site of Hf, with 6 O at 2.01 to 2.21 Å. Those two atoms are 3.15 Å apart.", "relaxation_is_a_rough_one_from_an_extended_curve_in": "r²SCAN", "relaxation_energy_eV": {"HSE06": 1.75, "DD-r²SCAN": 1.79, "HISS": 1.86, "r²SCAN": 1.57}, "phonon_energy_meV": {"HSE06": 23, "DD-r²SCAN": 23, "HISS": 24, "r²SCAN": 22}, "Huang_Rhys_factor": {"HSE06": 68.0, "DD-r²SCAN": 68.0, "HISS": 70.0, "r²SCAN": 62.0}}, {"charge": 1, "net_spin_μB": 0, "structure_in_HSE06": "One N lies between the sites, with 1 O at 1.50 Å and 3 Hf at 2.13 to 2.43 Å. One Sn lies on a 7-fold site of Hf, with 6 O at 1.99 to 2.21 Å. A 3-fold site of O is empty, 1.29 Å from the N and 2.29 Å from the Sn. Those two atoms are 3.38 Å apart.", "relaxation_energy_eV": {"HSE06": 1.39, "DD-r²SCAN": 1.42, "HISS": 1.44, "r²SCAN": 1.33}, "phonon_energy_meV": {"HSE06": 25, "DD-r²SCAN": 25, "HISS": 25, "r²SCAN": 24}, "Huang_Rhys_factor": {"HSE06": 48.0, "DD-r²SCAN": 49.0, "HISS": 50.0, "r²SCAN": 47.0}}], "electron_capture": {"reaction": "N_O–Sn_Hf(+2) + e⁻ → N_O–Sn_Hf(+1)", "centre": "attractive", "energy_released_eV": {"HSE06": 3.67, "DD-r²SCAN": 4.02, "HISS": 3.87, "r²SCAN": 3.32}, "barrier_on_the_curves_eV": {"DD-r²SCAN": "not found, as too few points count"}, "Marcus's_barrier_eV": {"HSE06": 0.7, "DD-r²SCAN": 0.91, "HISS": 0.75, "r²SCAN": 0.61}, "emitted_light_eV": {"HSE06": 2.28, "DD-r²SCAN": 2.6, "HISS": 2.43, "r²SCAN": 1.99}, "its_width_at_0_K_eV": {"HSE06": 0.45, "DD-r²SCAN": 0.46, "HISS": 0.47, "r²SCAN": 0.45}, "absorbed_light_that_frees_the_carrier_eV": {"HSE06": 5.41, "DD-r²SCAN": 5.81, "HISS": 5.73}, "doubts_on_the_cross_section": "An attractive centre often captures much faster through its hydrogen-like states.", "direct_multiphonon_cross_section_at_300_K_cm²": {"HSE06": "under 1e-24", "HISS": "under 1e-24", "r²SCAN": 4e-23}, "in_HSE06": {"coupling_eV_per_u½Å": 0.065, "coupling_taken_at": "N_O–Sn_Hf(+1)", "Sommerfeld_factor_at_300_K": 21.0}}, "hole_capture": {"reaction": "N_O–Sn_Hf(+1) + h⁺ → N_O–Sn_Hf(+2)", "centre": "repulsive", "energy_released_eV": {"HSE06": 2.05, "DD-r²SCAN": 2.56, "HISS": 2.71, "r²SCAN": 1.26}, "barrier_rests_on_an_extended_curve_in": "HSE06, DD-r²SCAN, HISS and r²SCAN", "barrier_on_the_curves_eV": {"HSE06": 0.02, "DD-r²SCAN": 0.09, "r²SCAN": 0.02}, "Marcus's_barrier_eV": {"HSE06": 0.04, "DD-r²SCAN": 0.14, "HISS": 0.17, "r²SCAN": 0.01}, "emitted_light_eV": {"HSE06": 0.31, "DD-r²SCAN": 0.77, "HISS": 0.85}, "its_width_at_0_K_eV": {"DD-r²SCAN": 0.57, "HISS": 0.59}, "absorbed_light_that_frees_the_carrier_eV": {"HSE06": 3.44, "DD-r²SCAN": 3.98, "HISS": 4.14, "r²SCAN": 2.59}, "doubts_on_the_cross_section": "The coupling along the line is very weak, as it is where symmetry forbids it, so other vibrations, or a band just past the edge, may carry the capture.", "direct_multiphonon_cross_section_at_300_K_cm²": {"HSE06": 1e-18, "DD-r²SCAN": 1e-19, "HISS": 7.2e-20, "r²SCAN": 8e-19}, "its_range_among_the_hybrids_in_decades": 1.1, "in_HSE06": {"coupling_eV_per_u½Å": 0.0038, "coupling_taken_at": "N_O–Sn_Hf(+2)", "Sommerfeld_factor_at_300_K": 0.0014, "coefficient_at_300_K_cm³_per_s": 6.6e-12, "cross_section_cm²": {"150 K": 1.3e-19, "450 K": 2.4e-18}, "its_activation_energy_near_300_K_eV": 0.06}}, "agreement_between_methods": {"the_level_lies": {"in the gap's lower half": "HSE06, DD-r²SCAN, HISS and r²SCAN"}, "the_lower_barrier_on_the_curves_is": {"the hole's": "HSE06, HISS and r²SCAN"}, "the_electron's_capture_is": {"inverted": "HSE06, DD-r²SCAN, HISS and r²SCAN"}, "the_hole's_capture_is": {"inverted": "HSE06, DD-r²SCAN and HISS", "not inverted": "r²SCAN"}, "range_of_λ_among_the_hybrids_as_percent_of_its_mean": 5}, "atoms_in_HSE06": {"orbital_that_takes_the_carrier": "By Löwdin's projections at x = 0.5 and one k-point, which can make like atoms differ, it has 64% on N1 (mostly p) and 9% on O1 (mostly p), and 2% on the half of the atoms that is furthest from the defect.", "bonds_and_near_distances_that_change_most_Å_from_+2_to_+1": ["Hf3–N1 3.055 → 2.427", "Hf3–O1 2.259 → 2.113", "O11–Hf3 2.102 → 2.241", "O1–N1 1.377 → 1.500", "Hf4–O1 2.246 → 2.126", "Hf1–O1 2.286 → 2.175"], "columns": "atom | place at x = 0, in Å from the defect's middle | move to x = 1, in Å | moments at x = 0 and 1, in μB | Bader charges likewise", "nearest_atoms": ["N1 | 0.40 -0.38 1.48 | -0.24 0.21 0.32 | 0.68 0.00 | -0.51 -0.97", "Sn1 | -0.40 0.38 -1.48 | -0.01 -0.01 -0.02 | 0.00 0.00 | 2.59 2.58", "O1 | 0.24 -0.82 2.77 | -0.10 -0.26 0.22 | 0.13 0.00 | -0.91 -0.99", "O2 | 1.31 1.30 -0.94 | -0.02 -0.04 0.02 | 0.00 0.00 | -1.34 -1.34", "O3 | -1.03 1.77 -2.80 | 0.00 0.00 -0.01 | 0.00 0.00 | -1.37 -1.38", "O4 | 0.76 -1.19 -2.00 | -0.01 -0.02 -0.01 | 0.00 0.00 | -1.35 -1.35", "O5 | -1.72 -0.81 -0.38 | 0.02 0.02 0.01 | 0.00 0.00 | -1.38 -1.39", "Hf1 | -0.93 -2.04 1.22 | 0.06 0.08 0.04 | 0.02 0.00 | 2.70 2.69", "O6 | -1.40 1.82 -0.18 | -0.01 0.02 -0.01 | 0.00 0.00 | -1.39 -1.39", "O7 | -1.52 -0.73 -3.02 | 0.00 0.00 -0.01 | 0.00 0.00 | -1.39 -1.39", "Hf2 | 2.22 0.78 0.90 | -0.15 -0.06 0.07 | 0.02 0.00 | 2.75 2.75", "O8 | 2.84 -0.74 2.24 | -0.03 -0.03 0.02 | 0.01 0.00 | -1.39 -1.39", "O9 | 0.90 -2.93 1.54 | 0.06 0.01 -0.04 | 0.03 0.00 | -1.36 -1.37", "O10 | 0.95 2.26 1.54 | 0.04 0.11 -0.04 | 0.03 0.00 | -1.34 -1.34", "Hf3 | -1.30 0.39 3.90 | 0.11 -0.02 -0.16 | 0.01 0.00 | 2.78 2.76", "Hf4 | 1.78 -2.33 3.41 | 0.01 -0.03 0.01 | 0.02 0.00 | 2.76 2.76", "O11 | -2.30 1.83 5.05 | 0.02 0.02 -0.03 | 0.00 0.00 | -1.40 -1.41"]}, "curves_in_HSE06": {"columns": "x | Q in u½Å | the cell's energy in eV above its own minimum, of N_O–Sn_Hf(+2) | of N_O–Sn_Hf(+1). Brackets mark a point that the curve leaves out, as one charge's electrons are changing their state there or before it, and a dash one that wasn't obtained.", "points": ["-1.30 | -6.32 | 2.613 | (5.073)", "-0.97 | -4.71 | 1.412 | 3.685", "-0.64 | -3.12 | 0.608 | 2.606", "-0.31 | -1.52 | 0.141 | 1.748", "0.00 | 0.00 | 0.000 | 1.104", "0.25 | 1.22 | 0.089 | 0.679", "0.50 | 2.43 | 0.359 | 0.335", "0.75 | 3.65 | 0.814 | 0.094", "1.00 | 4.86 | 1.463 | 0.000", "1.31 | 6.39 | (2.311) | 0.202", "1.53 | 7.42 | – | 0.648", "1.73 | 8.43 | – | 1.458", "1.92 | 9.34 | – | 2.670"]}, "host_crystal": {"primitive_cell_Å": ["5.1136 0.0000 -0.0068", "0.0000 5.1816 0.0000", "-0.8647 0.0000 5.2237"], "supercell_matrix": [[-1, 2, -1], [1, 2, 1], [2, -1, -1]], "nearest_image_Å": 12.4, "means_over_directions_in_r²SCAN": {"optical_permittivity": 4.55, "static_permittivity": 17.6, "mean_longitudinal_optical_phonon_meV": 83}, "masses_of_one_band_and_valley_in_HSE06": {"electron": {"density_of_states": 1.6, "harmonic_mean": 1.3}, "hole": {"density_of_states": 3.1, "harmonic_mean": 2.7}}}, "notes_on_the_results": {"notes_with_values_in_HSE06_unless_they_name_another_method": ["This N_O–Sn_Hf(+1) lies 0.35 eV above the lowest that was found at that charge, and so is metastable. The level between the two charges' lowest states is at 1.70 eV from the valence band's edge.", "In N_O–Sn_Hf(+1), N has left its site."]}, "run_times": ["HSE06 relaxation and search for lower electronic states in our DFT code, 4 runs (144 atoms): 33 to 42 s each on one H100.", "HSE06 in our DFT code: both charges' relaxations, the points of both curves, and the searches for lower electronic states (144 atoms): 239 s on one H100.", "HSE06 relaxation of the perfect supercell, and band edges in the primitive cell, in our DFT code (144 atoms): 19 s on one H200.", "HSE06 electron–phonon couplings with the band edges in our DFT code (144 atoms): 161 s on one H100.", "DD-r²SCAN in our DFT code: both charges' relaxations, the points of both curves, and the searches for lower electronic states (144 atoms): 286 s on one H100.", "DD-r²SCAN relaxation of the perfect supercell, and band edges in the primitive cell, in our DFT code (144 atoms): 17 s on one H200.", "HISS in our DFT code: both charges' relaxations, the points of both curves, and the searches for lower electronic states (144 atoms): 386 s on one H100.", "HISS relaxation of the perfect supercell, and band edges in the primitive cell, in our DFT code (144 atoms): 49 s on one H200.", "r²SCAN in our DFT code: both charges' relaxations, the points of both curves, and the searches for lower electronic states (144 atoms): 1,128 s on 32 vCPUs (AMD EPYC 9755).", "r²SCAN relaxation of the perfect supercell, and band edges in the primitive cell, in our DFT code (144 atoms): 20 s on 32 vCPUs (AMD EPYC)."]}